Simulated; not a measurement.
{"formula": "Cs2LiSbCl6", "space_group": "Fm-3m", "property": "electric field gradients and quadrupole couplings", "method": {"name": "r²SCAN+rVV10", "program": "dft", "known_error": "In our tests on 74 crystals, 83 quadrupole couplings of various elements lay typically 10% from the measured ones, and within 25% four times in five, though small ones can be far off."}, "notes": ["The gradients are for atoms at rest. Vzz is the tensor's principal value of largest size. A coupling is the size of eQVzz/h, for the isotope's tabulated quadrupole moment Q (Stone, IAEA, INDC(NDS)-0833, 2021).", "Spin–orbit coupling is left out, which can move the gradients at and beside Sb. In our tests it moved some heavy elements' by next to nothing, and Bi's in Bi₂Se₃ by over half.", "The remaining notes are on the crystal's structure and ground state.", "The gap of a halide in r²SCAN+rVV10 is typically 25 to 35% too narrow, by our tests.", "With spin–orbit coupling a gap in r²SCAN+rVV10 is usually too narrow, so it needn't be nearer the real one than the gap without."], "values": {"sites": {"Cs": {"Vzz_1e21_V_per_m2": 0.0}, "Li": {"Vzz_1e21_V_per_m2": 0.0}, "Sb": {"Vzz_1e21_V_per_m2": 0.0}, "Cl": {"Vzz_1e21_V_per_m2": 11.1, "asymmetry": 0.0, "Vzz_axis": "along ⟨100⟩ (along its bonds to Li and Sb)", "isotope": "35Cl", "quadrupole_coupling_size_MHz": 21.9, "highest_NQR_line_MHz": 10.9}}}, "structure": {"cell": {"a": 10.413}, "sites": [["Cs", "8c", 0.25, 0.25, 0.25], ["Li", "4a", 0, 0, 0], ["Sb", "4b", 0.5, 0.5, 0.5], ["Cl", "24e", 0.246, 0, 0]], "relaxed_in": "r²SCAN+rVV10", "starting_structure": "a calculated one from the Materials Project"}, "ground_state": {"method": "r²SCAN+rVV10", "program": "dft", "energy_above_hull_meV_per_atom": 0, "magnetic_order": "none"}, "notes_on_the_results": {"notes": ["Among the atoms of Cl, Vzz lies along 3 different directions.", "By Löwdin's projections, Cl's p orbital along the axis of Vzz holds 1.71 electrons, and the two across it 1.88 each on average. These counts move charge from anions to cations, so they compare only between sites with like neighbours, and to about 0.03 electron. In our tests an imbalance of under 0.2 electron followed the gradient poorly."]}, "run_times": {"this_property": ["r²SCAN+rVV10 single point with electric field gradients (10 atoms, 5×5×5 k-mesh): 11 s on 4 vCPUs (AMD EPYC).", "r²SCAN+rVV10 single point (10 atoms, 5×5×5 k-mesh): 14 s on 4 vCPUs (AMD EPYC).", "Together these used 1.7 vCPU-minutes."]}}